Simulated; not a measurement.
{"formula": "Zr6Zn23Si", "space_group": "Fm-3m", "property": "plasma frequency and Fermi velocity", "method": {"name": "r²SCAN", "program": "The DFT code and BoltzTraP2 26.3.1", "known_error": "In our tests on 28 metals, its plasma frequencies missed the measured ones by 13% in the median and were mostly too high, most of all in the magnets Fe and FeSn, at 1.7 and 2.6 times the measured."}, "notes": ["BoltzTraP2 interpolated the bands from 5456 irreducible k-points. The sums over the Fermi surface are at 300 K, without spin–orbit coupling. The plasma frequency is Drude's, unscreened. All electrons are taken to have one mean free path λ, which isn't calculated. Correlations that make electrons heavier are left out."], "structure": {"cell": {"a": 12.271}, "sites": [["Zr", "24e", 0.2885, 0, 0], ["Zn", "4a", 0, 0, 0], ["Zn", "24d", 0, 0.25, 0.25], ["Zn", "32f", 0.1238, 0.1238, 0.1238], ["Zn", "32f", 0.3341, 0.3341, 0.3341], ["Si", "4b", 0.5, 0.5, 0.5]], "relaxed_in": "r²SCAN", "starting_structure": "a calculated one from the Materials Project"}, "values": {"plasma_frequency_eV": 1.96, "rms_fermi_velocity_1e5_m_per_s": 3.08, "resistivity_times_mean_free_path_1e-16_ohm_m2": 44.1}, "ground_state": {"method": "r²SCAN", "program": "dft", "energy_above_hull_meV_per_atom": 0, "magnetic_order": "none"}, "notes_on_the_results": {"notes": ["On their own k-mesh, these sums have 0.24 states per eV and atom at the Fermi level."]}, "run_times": {"this_property": ["r²SCAN single point with band energies, 20 runs (30 atoms, 5×5×5 k-mesh): from 10 s (bands at 29 k-points) to 3.5 min (bands at 1,091 k-points) on 16 vCPUs, summing to 31 min.", "BoltzTraP2, band interpolation and Boltzmann transport, 7 runs (30 atoms): from 2 s (8 bands, 56 irreducible k-points) to 63 s (8 bands, 2,024 irreducible k-points) on 4 vCPUs (AMD EPYC), summing to 90 s.", "BoltzTraP2, band interpolation and Boltzmann transport (30 atoms, 8 bands, 5,456 irreducible k-points): 5.8 min on 32 vCPUs (Intel Xeon).", "Together these used 12 vCPU-hours."]}}